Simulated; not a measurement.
{"formula": "GdOBr", "space_group": "P4/nmm", "property": "surface energy and band edges", "of": {"face": "(0 0 1)", "termination": "Br, with Gd at 1.59 Å beneath it as cut"}, "method": {"name": "r²SCAN+rVV10 on a slab, with HSE06 for the band edges that are marked so", "program": "dft", "known_error": "Magnets with a gap are untested, and on ten faces of other crystals ionisation energies were on average 0.8 eV too low in r²SCAN and 0.4 eV off in HSE06, and up to 1.7 and 1.1 too low."}, "notes": ["The slab was started in the crystal's magnetic order, and no other was tried at the face.", "Layers, chains or molecules can stay where the learned potential left them, with forces under the limit, so the outer atoms' moves are unsure.", "The moments are sizes, for each element's outermost atoms, however deep those lie. Each is within a sphere whose radius is about 0.4 of its atom's shortest bond, so a change in that bond at the face changes the value by that alone.", "The cut breaks no bond between nearest neighbours.", "The slab's atoms weren't shaken in DFT, so any distortion that orders the orbitals at the face may have been missed. In our tests with a U on six faces whose ions have a choice of orbitals, shaking lowered two surface energies, by 12 and 23%.", "The slab is bare and stoichiometric. A learned potential (PET-OMat, with Tb for Gd) chose its cut and starting positions, from which r²SCAN+rVV10 relaxed it, with its middle held. A reconstruction may have been missed.", "The remaining notes are on the crystal's structure and ground state.", "The gap in r²SCAN+rVV10 is typically 20 to 30% too narrow, by our tests.", "r²SCAN+rVV10 can choose the wrong magnetic order, or give one to a crystal that really has none."], "structure": {"origin_choice": 2, "cell": {"a": 3.883, "c": 8.094}, "sites": [["Gd", "2c", 0.25, 0.25, 0.1434], ["O", "2a", 0.75, 0.25, 0], ["Br", "2c", 0.25, 0.25, 0.6596]], "relaxed_in": "r²SCAN+rVV10", "starting_structure": "a calculated one from the Materials Project", "slab": {"atoms": 18, "thickness_A": 24.3, "surface_cell": {"a": 3.88, "b": 3.88, "gamma": 90.0}}}, "values": {"surface_energy_J_per_m2": 0.16, "cleavage_energy_meV_per_A2": 20.0, "ionisation_energy_eV": 7.35, "electron_affinity_eV": 3.14, "ionisation_energy_hse06_eV": 7.83, "electron_affinity_hse06_eV": 2.27, "gap_at_face_eV": 4.21, "tensile_surface_stress_averaged_over_directions_N_per_m": 0.4, "outer_atoms_move_out_from_slab_middle_A": {"Br": 0.04}, "moment_within_spheres_of_topmost_atoms_μB": {"Gd": 6.85}, "their_moment_within_spheres_in_the_crystal_μB": {"Gd": 6.85}}, "ground_state": {"method": "r²SCAN+rVV10", "program": "dft", "energy_above_hull_meV_per_atom": 0, "magnetic_order": "antiferromagnetic"}, "run_times": {"this_property": ["The learned potential PET-OMat, first guess at the structure, which DFT may not use (6 atoms): 9 s on 4 vCPUs (AMD EPYC).", "The learned potential PET-OMat, screening and relaxations of candidate slabs (at most 96 atoms, 13 faces): 2.8 min on 16 vCPUs (AMD EPYC).", "r²SCAN+rVV10 relaxation in a fixed cell, 2 runs (25 k-points, spin-polarised, cell with vacuum): 13 s (18 atoms, 2 steps) and 15 s (12 atoms, 5 steps) on 16 vCPUs.", "r²SCAN+rVV10 single point, 4 runs (spin-polarised): from 13 s (6 atoms, 108 k-points) to 34 s (12 atoms, 16 k-points, cell with vacuum) on 4 vCPUs (Intel Xeon), summing to 1.7 min.", "r²SCAN+rVV10 single point with band energies (18 atoms, 36 k-points, bands at 23 k-points, spin-polarised, cell with vacuum): 19 s on 16 vCPUs (AMD EPYC).", "r²SCAN+rVV10 single point with band energies, 2 runs (6 atoms, bands at 1 k-point, spin-polarised): 10 s (75 k-points) and 10 s (64 k-points) on 4 vCPUs (Intel Xeon).", "HSE06 single point with band energies (6 atoms, 75 k-points, bands at 1 k-point, spin-polarised): 27 s on 16 vCPUs (AMD EPYC).", "HSE06 single point (12 atoms, 16 k-points, spin-polarised, cell with vacuum): 42 s on 16 vCPUs (AMD EPYC).", "Together these used 84 vCPU-minutes."]}}